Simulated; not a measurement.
{"formula": "CsLaIn2Cl6", "space_group": "R3", "property": "effective masses", "method": {"name": "r²SCAN+rVV10 without spin–orbit coupling or phonons, as the bare bands' conductivity masses, averaged over each edge's carriers at 300 K", "program": "The DFT code and BoltzTraP2 26.3.1"}, "notes": ["A carrier's mass is the harmonic mean over directions.", "The distance to the next band is the least at one k-point, among the states within 0.1 eV of the edge.", "Spin–orbit coupling on its heavy atoms can change the masses markedly.", "Coordinates of k are in the reciprocal axes of the conventional cell.", "The remaining notes are on the crystal's structure and ground state.", "The gap of a halide in r²SCAN+rVV10 is typically 25 to 35% too narrow, by our tests."], "caution": "Some of these results are doubtful; see the notes after them.", "structure": {"cell": {"a": 8.15, "c": 17.803}, "sites": [["Cs", "3a", 0, 0, 0], ["La", "3a", 0, 0, 0.4604], ["In", "3a", 0, 0, 0.2333], ["In", "3a", 0, 0, 0.7529], ["Cl", "9b", -0.0002, 0.5999, 0.1957], ["Cl", "9b", 0.0368, 0.2673, 0.3507]], "relaxed_in": "r²SCAN+rVV10", "starting_structure": "a calculated one from the Alexandria database"}, "values": {"electron_mass_mₑ": 17, "electron_masses_by_direction_mₑ": {"in the ab plane": 15, "along c": 26}, "electron_density_of_states_mass_mₑ": 17, "effective_density_of_conduction_states_at_300_K_per_cm3": 1.7e+21, "conduction_bottom_at": "near k = (0.17, 0.4, 0.81)", "distance_to_the_next_conduction_band_eV": 0.04, "hole_mass_mₑ": 5.4, "hole_masses_by_direction_mₑ": {"in the ab plane": 3.7, "along c": 42}, "hole_density_of_states_mass_mₑ": 7.8, "effective_density_of_valence_states_at_300_K_per_cm3": 5.4e+20, "valence_top_at": "near k = (0, 0, 0.83)", "distance_to_the_next_valence_band_eV": 0.24}, "ground_state": {"method": "r²SCAN+rVV10", "program": "dft", "energy_above_hull_meV_per_atom": 109, "magnetic_order": "none"}, "notes_on_the_results": {"notes": ["The remaining notes are on the crystal's structure and ground state.", "The crystal's relaxation moved far from the starting structure."], "on_the_method": {"known_error": "We have no test on bands as narrow as its electrons' and holes', whose masses depend strongly on the functional, and whose real carriers often hop as small polarons."}}, "run_times": {"this_property": ["r²SCAN+rVV10 single point with band energies, 2 runs (10 atoms, 3×3×3 k-mesh): 6 s (bands at 2 k-points) and 29 s (bands at 30 k-points) on 4 vCPUs (Intel Xeon).", "r²SCAN+rVV10 single point with band energies, 3 runs (10 atoms, 3×3×3 k-mesh): from 13 s (bands at 218 k-points) to 37 s (bands at 320 k-points) on 16 vCPUs, summing to 69 s.", "BoltzTraP2, band interpolation and Boltzmann transport (10 atoms, 11 bands, 208 irreducible k-points): 6 s on 4 vCPUs (AMD EPYC).", "Together these used 21 vCPU-minutes."]}}